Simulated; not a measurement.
{"formula": "Zr2V3Ge4", "space_group": "P2_1/c", "property": "orbital make-up of the electronic states", "method": {"name": "r²SCAN, with Löwdin's projections of the states", "program": "our DFT code", "known_error": "In our tests on 61 crystals, our DFT code and VASP agreed within 0.05 eV on a centre and 1 point on a share nine times in ten, but another choice of orbitals often changes a share by 10 to 60% of itself, and typically moves a centre by 0.1 eV, or by 0.3 for an early metal's d and 0.7 for a metal's p."}, "notes": ["Our DFT code projects the states on free atoms' orbitals, made orthogonal by Löwdin's method, and our own script averages over energy, so counts and shares are approximate.", "A shell's centre is the mean energy of the middle 80% of its filled states, over all its element's atoms, and its marks are the means around their 10% and 90% points. Its count includes its share of the bonds, so a formally empty shell has one too.", "Energies are from the Fermi level, and states are counted down to −17 eV. A shell may have gaps between its marks, so its centre is a mean and needn't be a level. Weight in a distant band can pull a mark far out, and the centre too.", "Densities of states are of both spins, and are converged to about 5%, except beside narrow peaks and in dips. Those at the Fermi level are averaged over about 0.1 eV, so beside a steep edge they take in its tail.", "The rest of the states lies in shells that aren't named, such as most elements' outer s, or in no orbital, as between the atoms. Most metals' empty p shells aren't projected on, so their neighbours' counts and shares take in part of that weight."], "caution": "The crystal's structure or ground state is in some doubt; see the notes after the results.", "structure": {"cell": {"a": 6.753, "b": 6.754, "c": 6.658, "beta": 109.81}, "sites": [["Zr", "4e", 0.3116, 0.1721, 0.4457], ["V", "2a", 0, 0, 0], ["V", "4e", 0.2486, 0.6651, 0.2542], ["Ge", "4e", 0.0005, 0.6335, 0.8645], ["Ge", "4e", 0.4157, 0.5443, 0.6486]], "relaxed_in": "r²SCAN", "starting_structure": "a calculated one from the Alexandria database"}, "values": {"filled_shells": {"Zr 4d": {"electrons_per_atom": 3.2, "centre_eV": -2.7, "lower_mark_eV": -7.2, "upper_mark_eV": -0.8}, "V 3d": {"electrons_per_atom": 4.0, "centre_eV": -2.01, "lower_mark_eV": -4.8, "upper_mark_eV": -0.6}, "Ge 4s": {"electrons_per_atom": 1.3, "centre_eV": -9.7, "lower_mark_eV": -11.4, "upper_mark_eV": -6.7}, "Ge 4p": {"electrons_per_atom": 3.0, "centre_eV": -3.75, "lower_mark_eV": -6.6, "upper_mark_eV": -2.0}}, "states_at_the_fermi_level_per_eV_per_atom": 0.49, "mean_states_per_eV_per_atom_in_ranges_from_the_fermi_level": {"−1.5 to 0 eV": 0.55, "−0.3 to 0 eV": 0.36, "0 to 0.3 eV": 0.66, "0 to 1.5 eV": 0.98}, "shares_at_the_fermi_level_percent": {"V 3d": 70, "Zr 4d": 19, "Ge 4p": 7, "the rest": 3}, "states_at_the_fermi_level_per_eV_per_atom_of_its_element": {"Zr 4d": 0.41, "V 3d": 1.03, "Ge 4s": 0.005, "Ge 4p": 0.077}}, "ground_state": {"method": "r²SCAN", "program": "our DFT code", "energy_above_hull_meV_per_atom": 0, "magnetic_order": "ferrimagnetic", "kind_of_order_is_decided_in_this_method": false}, "notes_on_the_results": {"notes": ["Within 1.5 eV of the Fermi level the density of states, per eV and atom and averaged over about 0.1 eV, is highest (1.27) at +1.30 eV. Within 1.5 eV of the Fermi level it is lowest (0.25) at −0.40 eV.", "The remaining notes are on the crystal's structure and ground state.", "The magnetic order is undecided, since the lowest states are too close to rank with confidence. DFT often gives a metal weak moments that the real one lacks, so this one's may not be real."]}, "run_times": {"this_property": ["Our DFT code, r²SCAN single point with density of states (18 atoms, 6×6×6 k-mesh, 1,210-point k-mesh for the density of states, spin-polarised): 2.6 min on 16 vCPUs (AMD EPYC)."]}}